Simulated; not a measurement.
{"formula": "Na2PdSe2", "space_group": "Cmc2_1", "property": "infrared spectrum", "method": {"name": "r²SCAN, from the harmonic vibrations at Γ and the Born charges", "program": "dft", "known_error": "In our tests of r²SCAN on 200 measured infrared and Raman lines of 41 crystals, half of the frequencies were within 1.6% and nine in ten within 7%, soft ones worst, but no intensity was compared with a measurement."}, "notes": ["By symmetry, the optical modes are 5A2, seen in Raman spectra alone; and 9A1 + 4B1 + 9B2, seen in both Raman and infrared spectra.", "Only a few kinds of bond are examined in naming a mode's motion, so it may also stretch others.", "The lines are at their harmonic, transverse frequencies. Stability away from Γ wasn't calculated. Intensities are areas, averaged over directions and for a mole of the formula as it's written. A relative one has the largest as 100, and is null where symmetry forbids the line. Brackets give the direction of the field that is absorbed. Only the main shares of the kinetic energy are given."], "values": {"infrared_active_lines": 22, "strongest_line_cm-1": 230, "its_intensity_km_per_mol": 198, "total_intensity_km_per_mol": 680, "highest_polar_longitudinal_frequency_cm-1": 249, "lines": [{"frequency_cm-1": 26, "symmetry": "A2", "relative_intensity": null, "raman_active": true, "kinetic_energy": "Se 53%, Pd 37%"}, {"frequency_cm-1": 43, "symmetry": "A1 (∥ c)", "relative_intensity": 0, "raman_active": true, "kinetic_energy": "Se 50%, Pd 39%"}, {"frequency_cm-1": 62, "symmetry": "B2 (∥ b)", "relative_intensity": 0, "raman_active": true, "kinetic_energy": "Se 56%, Pd 41%"}, {"frequency_cm-1": 63, "symmetry": "A1 (∥ c)", "relative_intensity": 3, "raman_active": true, "kinetic_energy": "Se 78%, Na 20%"}, {"frequency_cm-1": 79, "symmetry": "B2 (∥ b)", "relative_intensity": 0, "raman_active": true, "kinetic_energy": "Se 70%, Na 19%"}, {"frequency_cm-1": 94, "symmetry": "A2", "relative_intensity": null, "raman_active": true, "kinetic_energy": "Na 96%"}, {"frequency_cm-1": 99, "symmetry": "B1 (∥ a)", "relative_intensity": 32, "raman_active": true, "kinetic_energy": "Na 93%"}, {"frequency_cm-1": 103, "symmetry": "A1 (∥ c)", "relative_intensity": 55, "raman_active": true, "kinetic_energy": "Na 87%"}, {"frequency_cm-1": 110, "symmetry": "B2 (∥ b)", "relative_intensity": 3, "raman_active": true, "kinetic_energy": "Na 43%, Pd 36%, Se 21%"}, {"frequency_cm-1": 111, "symmetry": "B1 (∥ a)", "relative_intensity": 26, "raman_active": true, "kinetic_energy": "Na 87%"}, {"frequency_cm-1": 111, "symmetry": "A2", "relative_intensity": null, "raman_active": true, "kinetic_energy": "Na 88%"}, {"frequency_cm-1": 126, "symmetry": "A1 (∥ c)", "relative_intensity": 1, "raman_active": true, "kinetic_energy": "Pd 54%, Se 37%"}, {"frequency_cm-1": 139, "symmetry": "B2 (∥ b)", "relative_intensity": 3, "raman_active": true, "kinetic_energy": "Na 58%, Pd 23%, Se 19%"}, {"frequency_cm-1": 147, "symmetry": "A1 (∥ c)", "relative_intensity": 4, "raman_active": true, "kinetic_energy": "Na 79%, Se 19%"}, {"frequency_cm-1": 152, "symmetry": "B2 (∥ b)", "relative_intensity": 0, "raman_active": true, "kinetic_energy": "Na 73%, Se 27%"}, {"frequency_cm-1": 163, "symmetry": "B2 (∥ b)", "relative_intensity": 53, "raman_active": true, "kinetic_energy": "Na 72%, Se 27%"}, {"frequency_cm-1": 164, "symmetry": "A1 (∥ c)", "relative_intensity": 2, "raman_active": true, "kinetic_energy": "Na 80%, Se 17%"}, {"frequency_cm-1": 169, "symmetry": "B1 (∥ a)", "relative_intensity": 0, "raman_active": true, "kinetic_energy": "Se 95%", "motion": "stretches Pd–Se"}, {"frequency_cm-1": 169, "symmetry": "A2", "relative_intensity": null, "raman_active": true, "kinetic_energy": "Se 94%", "motion": "stretches Pd–Se"}, {"frequency_cm-1": 181, "symmetry": "A1 (∥ c)", "relative_intensity": 4, "raman_active": true, "kinetic_energy": "Na 54%, Se 46%"}, {"frequency_cm-1": 190, "symmetry": "B2 (∥ b)", "relative_intensity": 26, "raman_active": true, "kinetic_energy": "Na 76%, Se 23%"}, {"frequency_cm-1": 205, "symmetry": "B2 (∥ b)", "relative_intensity": 11, "raman_active": true, "kinetic_energy": "Se 60%, Na 40%"}, {"frequency_cm-1": 212, "symmetry": "A1 (∥ c)", "relative_intensity": 3, "raman_active": true, "kinetic_energy": "Se 54%, Na 43%"}, {"frequency_cm-1": 230, "symmetry": "B1 (∥ a)", "relative_intensity": 100, "raman_active": true, "kinetic_energy": "Pd 59%, Se 41%", "motion": "stretches Pd–Se"}, {"frequency_cm-1": 231, "symmetry": "A2", "relative_intensity": null, "raman_active": true, "kinetic_energy": "Pd 59%, Se 41%", "motion": "stretches Pd–Se"}, {"frequency_cm-1": 234, "symmetry": "A1 (∥ c)", "relative_intensity": 11, "raman_active": true, "kinetic_energy": "Pd 52%, Se 44%", "motion": "stretches Pd–Se"}, {"frequency_cm-1": 237, "symmetry": "B2 (∥ b)", "relative_intensity": 3, "raman_active": true, "kinetic_energy": "Pd 53%, Se 46%", "motion": "stretches Pd–Se"}]}, "structure": {"cell": {"a": 3.711, "b": 10.707, "c": 11.319}, "sites": [["Na", "4a", 0, 0.0634, 0], ["Na", "4a", 0, 0.3242, 0.2205], ["Pd", "4a", 0, 0.3648, 0.8788], ["Se", "4a", 0, 0.0468, 0.2592], ["Se", "4a", 0, 0.2225, 0.4998]], "relaxed_in": "r²SCAN", "starting_structure": "a calculated one from the Materials Project"}, "ground_state": {"method": "r²SCAN", "program": "dft", "energy_above_hull_meV_per_atom": 0, "magnetic_order": "none"}, "notes_on_the_results": {"notes": ["The Born charges, as means over directions and each element's atoms, are 1.23 for Na, 0.68 for Pd and −1.57 for Se. A line's dipole needn't follow from the mean Born charges, since their principal values run from −0.84 to 2.65 for Pd and from −2.43 to −1.06 for Se.", "The remaining notes are on the crystal's structure and ground state.", "An estimate puts this formula's other structure higher. It rests on a stored DFT result in the DFT code's r²SCAN+rVV10, shifted by a fit to the scale of the DFT code's r²SCAN. Only the shift depends on a structure that a learned potential relaxed.", "At its size, the gap in r²SCAN is typically 20 to 40% too narrow, by our tests, and can be under half the real one."]}, "run_times": {"this_property": ["r²SCAN DFPT Γ-point phonons, permittivity and Born charges with their ground state (10 atoms, 96 k-points, further k-points of its own for the field's response): 48 s on 16 vCPUs (AMD EPYC)."]}}